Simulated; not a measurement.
{"formula": "SrMg2MnH8", "space_group": "P-3m1", "property": "a calculation that gave no result", "of": {"calculation": "magnetocrystalline anisotropy", "settings": {"functional": "r2SCAN", "self-consistent": false}}, "method": {"name": "magnetocrystalline anisotropy, for the crystal as relaxed in r²SCAN", "program": "dft"}, "notes": ["The remaining notes are on the crystal's structure and ground state.", "r²SCAN can choose the wrong magnetic order, or give one to a crystal that really has none."], "caution": "The crystal's structure or ground state is in some doubt; see the notes after the results.", "structure": {"cell": {"a": 4.567, "c": 6.495}, "sites": [["Sr", "1a", 0, 0, 0], ["Mg", "2d", "1/3", "2/3", 0.3783], ["Mn", "1b", 0, 0, 0.5], ["H", "2d", "1/3", "2/3", 0.0855], ["H", "6i", 0.1677, 0.8323, 0.6406]], "relaxed_in": "r²SCAN", "starting_structure": "a calculated one, made by putting other elements into a structure from the Materials Project or the Crystallography Open Database and relaxing it with the learned potential PET-OMat"}, "ground_state": {"method": "r²SCAN", "program": "dft", "energy_above_hull_meV_per_atom": 0, "magnetic_order": "antiferromagnetic"}, "notes_on_the_results": {"notes": ["The anisotropy is not settled, since the spins' response to spin–orbit coupling could not be solved in second variation. Self-consistent runs, which don't need that response, weren't made.", "The remaining notes are on the crystal's structure and ground state.", "Without a U, the gap in r²SCAN of a compound with moments on an open d shell can be several times too narrow."]}, "run_times": {"this_calculation": ["r²SCAN single point with force-theorem magnetic anisotropy, stopped by an error (24 atoms, 72 k-points, spin-polarised): 8 s on 16 vCPUs (AMD EPYC).", "r²SCAN single point (24 atoms, 72 k-points, spin-polarised): 19 s on 4 vCPUs (Intel Xeon).", "pymatgen, Ewald sums of magnetic dipoles: 1 s on 4 vCPUs (AMD EPYC).", "Together these used 3.5 vCPU-minutes."]}}